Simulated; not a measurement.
{"conductor": "IrAl (CsCl type)", "boundary": "Σ21 (541)[-111] symmetric tilt boundary", "disorientation_deg": 21.8, "series": ["The resistance of grain boundaries in IrAl (CsCl type): symmetric tilt about [-111]", "The resistance of the Σ21 (541)[-111] symmetric tilt boundary in cubic conductors"], "method": "Landauer transmission at zero bias between two semi-infinite perfect crystals, from plane-wave PAW DFT in our DFT code, in r²SCAN, PBEsol, LAK (the meta-GGA of Lebeda, Aschebrock and Kümmel) and PBEsol+SOC (with spin–orbit coupling), all on one structure. The junction's potential comes from a slab of 208 atoms, with about 15 Å or more of each crystal, k-points that span 57 Å or more, Fermi–Dirac occupations at 300 K and no search for lower electronic states. Each crystal's potential comes from a bulk run of its own. The plane waves fade out smoothly around 570 eV in r²SCAN, 330 eV in PBEsol, 570 eV in LAK and 330 eV in PBEsol+SOC. The conductance per area, G, is averaged over the electrons' energies at 300 K, with the atoms at rest, and is summed over 1,522 inequivalent k-points in r²SCAN, which the program refined. With G₁ and G₂ the perfect crystals' ballistic conductances, the specific resistance is 1/G − (1/G₁ + 1/G₂)/2, a formula that takes the arriving electrons' directions to be randomised. 1 fΩ m² is 10⁻¹⁵ Ω m². In r²SCAN, PBEsol, LAK and PBEsol+SOC we left out the program's second self-consistent run, at 300 K and on refined k-points.", "structure_found_by": "The clean boundary is flat, ordered and at 0 K. 387 trials on interatomic potentials, ranked by the learned potential PET-MAD, proposed its forms, at the crystal's own composition. r²SCAN relaxed the best in a periodic bicrystal, whose boundaries are about 13 Å apart, and this is the lowest that ended soundly, or the simplest that ties with it. It was then set between two perfect crystals at r²SCAN's lattice, which were held at the offset of that bicrystal's grains, and r²SCAN relaxed the 19 Å between them again, in a slab with about 7 Å or more of each.", "tests": "On 15 ordered grain boundaries in 11 conductors, 25 Å of each crystal in the slab changed the resistance by at most 0.5%. Relaxing a region about 10 Å thicker around each of those boundaries changed its resistance by at most 2%. As a second code, SIESTA with TBtrans repeated 200 of our smaller ordered boundaries in PBEsol, on the same structures and by the same formula. Of those, 95 had a guest, and 183 were drawn at random. It gave no result on 2 more. Our DFT code's whole resistance differed from SIESTA's by a median 1.3%, and by at most 20%.", "lab_check": "We found no usable measurement of the resistance of a boundary or fault in such a compound. On elemental metals' clean boundaries this method missed its lab check, as in earlier studies, since real polycrystals resisted up to several times as much.", "doubts": ["Some of these results are doubtful; see the notes after them."], "results": {"r²SCAN": {"specific_resistance_fOhm_m2": 9.12, "conductance_per_fOhm_m2": 0.08101, "perfect_crystal's_ballistic_conductance_per_fOhm_m2": 0.31, "percent_of_channels_reflected": 73.9, "program's_estimate_of_the_k_sum's_error_in_the_conductance_percent": 0.8}, "PBEsol": {"specific_resistance_fOhm_m2": 8.16, "conductance_per_fOhm_m2": 0.08904, "perfect_crystal's_ballistic_conductance_per_fOhm_m2": 0.326, "percent_of_channels_reflected": 72.7, "program's_estimate_of_the_k_sum's_error_in_the_conductance_percent": 0.8}, "LAK": {"specific_resistance_fOhm_m2": 10.7, "conductance_per_fOhm_m2": 0.0703, "perfect_crystal's_ballistic_conductance_per_fOhm_m2": 0.283, "percent_of_channels_reflected": 75.1, "program's_estimate_of_the_k_sum's_error_in_the_conductance_percent": 0.8}, "PBEsol+SOC": {"specific_resistance_fOhm_m2": 9.22, "conductance_per_fOhm_m2": 0.08015, "perfect_crystal's_ballistic_conductance_per_fOhm_m2": 0.307, "percent_of_channels_reflected": 73.9, "program's_estimate_of_the_k_sum's_error_in_the_conductance_percent": 0.9}}, "range_across_methods_as_percent_of_their_mean": 27.2, "resistivity_that_one_such_boundary_across_a_line_every_10_nm_would_add_uOhm_cm": {"r²SCAN": 91.2, "PBEsol": 81.6, "LAK": 107, "PBEsol+SOC": 92.2}, "copper_calculated_likewise": {"boundary": "Σ5 (210)[001] symmetric tilt boundary", "specific_resistance_fOhm_m2": {"r²SCAN": 0.142, "PBEsol": 0.14, "LAK": 0.146}, "this_boundary's_over_that": {"r²SCAN": 64, "PBEsol": 58, "LAK": 73}}, "the_boundary": {"about": "In r²SCAN, for the clean boundary in the periodic bicrystal. A bond joins unlike atoms within 3.24 Å. An atom is disturbed if its neighbours lie, as a root mean square, over a tenth of the shortest bond from their places in either grain.", "lattice_constants_A": [2.994, 2.994, 2.994], "energy_J_m2": 1.313, "excess_volume_A3_per_A2": 0.35, "repeat's_area_A2": 58.1, "the_boundary's_plane_is": "no mirror or glide plane", "disturbed_atoms_per_nm2": 37.9, "net_bonds_missing_per_nm2": 15.5, "shortest_distances_A": {"bicrystal": {"Al–Al": 2.66, "Al–Ir": 2.42, "Ir–Ir": 2.76}, "bulk": {"Al–Al": 2.99, "Al–Ir": 2.59, "Ir–Ir": 2.99}}}, "its_electrons": {"method": "r²SCAN", "percent_reflected_at_0.15_eV_below_the_Fermi_level_at_it_and_0.15_eV_above": [66, 74, 71], "least_and_most_Bader_charge_e": {"between_the_crystals": {"Al": [2.09, 2.33], "Ir": [-2.77, -2.1]}, "in_the_lower_crystal": {"Al": 2.33, "Ir": -2.32}}}, "structure": {"repeat_in_the_plane_A": [[5.1851, 0.0, 0.0], [0.0, 11.201, 0.0]], "lower_crystal": {"fills_the_heights_below_A": 3.898, "vectors_A": [[-5.1851, 0.0, 0.0], [0.0, -11.201, 0.0], [1.7284, 2.4002, 0.4619]], "atoms_A": [["Ir", 0.865, 4.993, 6.439], ["Al", 1.729, 5.793, 8.748]]}, "atoms_between_A": [["Al", 0.001, 4.191, 4.123], ["Ir", 2.596, 4.191, 4.13], ["Al", 1.727, 6.593, 4.588], ["Ir", 4.32, 6.595, 4.59], ["Al", 3.451, 8.996, 5.054], ["Ir", 0.858, 8.993, 5.055], ["Al", -0.014, 0.191, 5.505], ["Ir", 2.581, 0.191, 5.505], ["Al", 1.725, 2.595, 5.993], ["Ir", 4.32, 2.59, 5.967], ["Al", 3.455, 4.99, 6.44], ["Ir", 0.867, 4.995, 6.419], ["Ir", 2.59, 7.399, 6.883], ["Al", -0.004, 7.4, 6.919], ["Ir", 4.299, 9.804, 7.355], ["Al", 1.715, 9.805, 7.38], ["Ir", 0.833, 0.977, 7.79], ["Al", 3.416, 0.965, 7.823], ["Ir", 2.602, 3.389, 8.257], ["Al", -0.001, 3.409, 8.319], ["Ir", 4.315, 5.796, 8.705], ["Al", 1.73, 5.802, 8.752], ["Ir", 0.845, 8.231, 9.164], ["Al", 3.456, 8.249, 9.231], ["Ir", 2.533, 10.589, 9.699], ["Al", 5.129, 10.539, 9.789], ["Ir", 4.285, 1.742, 10.041], ["Al", 1.655, 1.743, 10.056], ["Ir", 0.881, 4.213, 10.549], ["Al", 3.493, 4.398, 10.819], ["Al", 0.028, 6.648, 10.952], ["Ir", 2.551, 6.743, 10.957], ["Ir", 4.197, 8.961, 11.619], ["Al", 1.613, 8.876, 12.089], ["Ir", 0.783, 0.111, 12.085], ["Al", 3.369, 0.109, 12.117], ["Ir", 2.554, 2.52, 12.168], ["Al", 5.128, 2.547, 12.193], ["Ir", 4.268, 6.399, 13.164], ["Al", 1.657, 6.226, 13.178], ["Al", 3.438, 4.109, 13.799], ["Ir", 0.861, 3.952, 13.963], ["Al", 1.647, 1.438, 14.211], ["Al", 5.066, 10.017, 14.199], ["Ir", 4.262, 1.377, 14.231], ["Ir", 2.49, 10.183, 14.425], ["Al", 3.371, 7.807, 14.96], ["Ir", 0.815, 7.736, 15.103], ["Al", 1.793, 5.442, 15.712], ["Ir", 4.376, 5.42, 15.751], ["Al", 5.16, 3.003, 16.071], ["Ir", 2.594, 2.992, 16.102], ["Al", 3.395, 0.551, 16.427], ["Ir", 0.819, 0.586, 16.477], ["Al", 1.685, 9.406, 16.806], ["Ir", 4.267, 9.423, 16.885], ["Al", 0.007, 7.054, 17.425], ["Ir", 2.596, 7.048, 17.467], ["Al", 3.455, 4.611, 17.924], ["Ir", 0.874, 4.595, 17.976], ["Al", 1.703, 2.183, 18.329], ["Ir", 4.3, 2.187, 18.367], ["Al", 5.151, 10.992, 18.757], ["Ir", 2.558, 11.0, 18.783], ["Ir", 0.85, 8.629, 19.256], ["Al", 3.454, 8.636, 19.23], ["Al", 1.729, 6.221, 19.733], ["Ir", 4.319, 6.222, 19.758], ["Al", -0.01, 3.798, 20.207], ["Ir", 2.593, 3.799, 20.222], ["Al", 3.437, 1.395, 20.643], ["Ir", 0.849, 1.398, 20.65], ["Al", 1.717, 10.213, 21.104], ["Ir", 4.307, 10.21, 21.104], ["Al", -0.003, 7.819, 21.573], ["Ir", 2.585, 7.818, 21.57], ["Al", 3.453, 5.41, 22.047], ["Ir", 0.862, 5.412, 22.041], ["Al", 1.723, 3.003, 22.51], ["Ir", 4.32, 3.002, 22.5]], "upper_crystal": {"fills_the_heights_above_A": 22.728, "vectors_A": [[5.1851, 0.0, 0.0], [0.0, 11.201, 0.0], [-1.7284, -2.4002, 0.4619]], "atoms_A": [["Ir", 4.32, 6.208, 19.725], ["Al", 3.456, 5.408, 22.035]]}}, "notes_on_the_results": {"doubts": ["In r²SCAN, PBEsol, LAK and PBEsol+SOC: a crystal's potential in the slab strays from its bulk's by over 0.15 eV somewhere, so the slab may be too short.", "In the transmission's longer slab r²SCAN leaves a force of 0.17 eV/Å on a relaxed atom."]}, "run_times": ["r²SCAN relaxation between two leads, in our DFT code (140 atoms): 242 s on 32 vCPUs (AMD EPYC).", "r²SCAN transmission in our DFT code (208 atoms): 720 s on one H100.", "PBEsol transmission in our DFT code (208 atoms): 479 s on one H100.", "LAK transmission in our DFT code (208 atoms): 697 s on one H100.", "PBEsol+SOC transmission in our DFT code (208 atoms): 2,370 s on one H100."]}